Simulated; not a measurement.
{"formula": "V2AlC", "space_group": "P6_3/mmc", "property": "relaxed structure and ground state", "method": {"name": "revPBE", "program": "dft", "in_general": "The crystal is relaxed with density functional theory in a plane-wave PAW code, using revPBE, a GGA functional, with spin. DFT starts from a learned potential's guess (PET-MAD or PET-OMat) where that lies near the starting structure, and from the starting structure too where the guess goes far. A few collinear magnetic orders are tried wherever a moment survives, and the relaxation keeps the starting symmetry unless such an order lowers it. All this is at 0 K, for perfectly ordered crystals, without zero-point energy, spin–orbit coupling, a Hubbard U or long-range dispersion forces."}, "structure": {"cell": {"a": 2.919, "c": 13.201}, "sites": [["V", "4f", "1/3", "2/3", 0.585], ["Al", "2c", "1/3", "2/3", 0.25], ["C", "2a", 0, 0, 0]], "relaxed_in": "revPBE", "starting_structure": "a calculated one from the Materials Project", "before_relaxation": {"space_group": "P6_3/mmc", "cell": {"a": 2.888, "c": 13.105}, "sites": [["V", "4f", "1/3", "2/3", 0.5864], ["Al", "2c", "1/3", "2/3", 0.25], ["C", "2a", 0, 0, 0]]}}, "values": {"volume_Å3_per_atom": 12.17, "density_g_per_cm3": 4.8, "formation_energy_eV_per_atom": -0.512, "band_gap_eV": 0.0, "magnetic_order": "none"}, "notes_on_the_results": {"notes": ["Relaxed V₂AlC: space group P6_3/mmc, 8 atoms in the primitive cell, 12.17 Å³ per atom, 4.80 g/cm³", "Neighbours: V has 3 C at 2.02 Å, 3 Al at 2.75 Å and 9 V (3 at 2.81 and 6 at 2.92 Å). Al has 6 V at 2.75 Å and 6 Al at 2.92 Å [anticuboctahedron]. C has 6 V at 2.02 Å [CV₆ octahedron].", "Formation energy: −0.512 eV per atom, from bcc V (space group Im-3m), fcc Al (space group Fm-3m) and graphite (space group P6_3/mmc).", "Magnetism: no moments. No lower state came from starting with parallel or opposed spins.", "Band gap (revPBE): none, so it is a metal. The density of states at the Fermi level, averaged over about 0.1 eV, is 0.62 per eV per atom."]}, "run_times": {"this_calculation": ["revPBE single point, 11 runs: from 5 s (8 atoms, 432 k-points, light settings) to 16 s (16 atoms, 216 k-points, spin-polarised, light settings) on 4 vCPUs (Intel Xeon), summing to 1.7 min.", "revPBE relaxation (8 atoms, 507 k-points, 7 steps): 11 s on 4 vCPUs (Intel Xeon).", "revPBE single point with band energies (8 atoms, 588 k-points, bands at 174 k-points): 10 s on 4 vCPUs (Intel Xeon).", "Together these used 8.2 vCPU-minutes."]}}